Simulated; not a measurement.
{"formula": "LaFeGa", "space_group": "C2/m", "property": "plasma frequency and Fermi velocity", "method": {"name": "r²SCAN", "program": "The DFT code and BoltzTraP2 26.3.1", "known_error": "In our tests on 28 metals, its plasma frequencies missed the measured ones by 13% in the median and were mostly too high, most of all in the magnets Fe and FeSn, at 1.7 and 2.6 times the measured."}, "notes": ["BoltzTraP2 interpolated the bands from 1313 irreducible k-points. The sums over the Fermi surface are at 300 K, without spin–orbit coupling. The plasma frequency is Drude's, unscreened. All electrons are taken to have one mean free path λ, which isn't calculated. Correlations that make electrons heavier are left out.", "These are the figures of the magnetic order that is given, and can change much with that order.", "The remaining notes are on the crystal's structure and ground state.", "r²SCAN puts the magnetic metals Cr, Fe and Co too low in energy beside many of their compounds, so one that has been made can seem unstable, most of all where that element is among its competing phases.", "r²SCAN can give a metal moments that are too large, or that the real one lacks, and can choose the wrong order."], "structure": {"cell": {"a": 11.953, "b": 4.213, "c": 5.271, "beta": 102.53}, "sites": [["La", "4i", 0.114, 0, 0.3294], ["Fe", "4i", 0.2081, 0, 0.8999], ["Ga", "4i", 0.4059, 0, 0.1735]], "relaxed_in": "r²SCAN", "starting_structure": "a calculated one from the Alexandria database"}, "values": {"plasma_frequency_eV": 2.69, "rms_fermi_velocity_1e5_m_per_s": 3.49, "resistivity_times_mean_free_path_1e-16_ohm_m2": 25.7, "lowest_plasma_frequency_eV": 2.41, "highest_plasma_frequency_eV": 2.84, "resistivity_times_mean_free_path_along_best_axis_1e-16_ohm_m2": 23.2, "resistivity_times_mean_free_path_along_worst_axis_1e-16_ohm_m2": 31.3, "spin_polarisation_of_current_percent": 16}, "ground_state": {"method": "r²SCAN", "program": "dft", "energy_above_hull_meV_per_atom": 184, "magnetic_order": "ferromagnetic"}, "notes_on_the_results": {"notes": ["The plasma frequency is 2.84 eV at 11° from a, 2.81 along b and 2.41 at 11° from the normal to the ab plane, with a root mean square of 2.69.", "The resistivity times λ is 23.2 × 10⁻¹⁶ Ω m² along b, 24.2 at 2° from [10−1] and 31.3 at 24° from the normal to the ab plane, with a harmonic mean of 25.7.", "The mean plasma frequency is 2.05 eV for the majority spin and 1.75 eV for the minority spin, which add in squares. In these sums the two spins have 0.18 and 0.32 states per eV and atom, with root-mean-square velocities of 4.41 and 2.83 × 10⁵ m/s. With one relaxation time, the current's spin polarisation is 16%, in favour of the majority spin."]}, "run_times": {"this_property": ["r²SCAN single point with band energies, 6 runs (6 atoms, 768 k-points, spin-polarised): from 36 s (bands at 165 k-points) to 64 s (bands at 656 k-points) on 16 vCPUs (Intel Xeon), summing to 4.6 min.", "BoltzTraP2, band interpolation and Boltzmann transport, 3 runs (6 atoms, 10 bands): from 5 s (165 irreducible k-points) to 10 s (1,313 irreducible k-points) on 4 vCPUs (AMD EPYC), summing to 21 s.", "Together these used 75 vCPU-minutes."]}}